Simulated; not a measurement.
{"material": "Sn in Au", "family": "solutes and stacking faults in silver and gold", "design": {"metal": "Au", "solute": "Sn"}, "subject": "A solute's effect on the intrinsic stacking fault of an fcc metal", "method": "The DFT code: r²SCAN with PAW at 420 eV and Gaussian smearing of 0.2 eV, extrapolated to none. Periodic stacks of six close-packed layers of four atoms, with and without an intrinsic fault, have their atoms relaxed in a fixed cell, on a mesh of 15×15×5 k-points, or 17×17×6 in Cu. A solute's volume comes from the stress in a cube of 108 atoms, which the learned potential PET-OMat relaxes first. It has 6×6×6 k-points, or 3×3×3 where a solute off centre leaves too little symmetry, which moved three solutes' volumes by 0.3 to 0.8 Å³. Solutes from Ti to Co, Nb to Ru and Ta to Os are given a starting spin. If PET-OMat finds that a rattle lowers any stack with the solute, all four start from its rattled minima. Those stacks, and the ones with spin in Ag or Au, have 11×11×4 k-points, or 13×13×5 in Cu.", "check_against_measurements": {"summary": "Six pure metals' faults were compared with the medians of electron microscopy's values (among them Cockayne 1971, Stobbs 1971, Jenkins 1972, Carter 1977, Mills 1989 and Balk 2001), and the ratio between two of them was about 30% off. Five solutes' slopes were 1.6 mJ/m² off for each at.%, against 2.7 for predicting no change: Sn in Ag (Ruff 1967), and in Cu, where ours were all steeper, Al (Carter 1977 and others), Mn (Phil. Mag. A 56, 161, 1987), Zn (Howie 1961) and Ge (J. Phys. Soc. Japan 18 Suppl. II, 118, 1963), the last two being single alloys of 8 to 10 at.% that we set against other studies' pure Cu. A sixth, Mg in Al (Kritzinger 1967), whose measured change is within its own error, was missed by 36. Those slopes took the pure metal as the zero. After tests in thicker stacks the third layer replaced it, and the same five are then 0.95 mJ/m² off, which is no fresh test. Differences between solutes were tested only within Cu, while nothing checks a solute in Au or the added volume.", "properties": {"slope of the stacking-fault energy": {"bar": "missed, with an error of 1.6 mJ/m² on five solutes in Cu and Ag, which is just at the bar and beats the 2.7 of predicting no change, though counting an imprecise measurement in Al would make both about 15, and the slope's zero has since been changed", "least_change_taken_as_resolved": "2.4 mJ/m² per at.%"}}}, "limits": "All is at 0 K. The solute takes the place of a metal atom and lies at random, so it doesn't gather at the fault, and whether it would dissolve or precipitate isn't tested. Each solute has six images of itself two bond lengths away in its layer, with their spins parallel. The third layer is the slope's zero, which leaves out whatever the solute does from afar, as by swelling the lattice. For six solutes in Cu, five of them picked since their third layer lay far from the pure metal's value, stacks of twelve layers gave slopes within 1.0 mJ/m² of these with their own farthest layer as the zero, and within 2.6 with the pure metal as the zero. All four slopes that were checked in Cu were 0.4 to 1.2 mJ/m² too negative, so the sign of a slope smaller than that is unsure. A solute with spin starts from one state in each cell, and no lower one is sought. In the DFT code, another start lowered the unrelaxed stack with the solute beside the fault by 0.04 to 0.06 eV for Ti in Ag, by 0.02 for V in Au, and by under 0.01 for six other pairs. There 0.01 eV is 0.4 mJ/m² in the slope, so the sign of Ti's in Ag is unsure.", "values": [{"property": "volume that one dissolved atom adds", "value": 5.087, "unit": "Å³"}, {"property": "stacking-fault energy of the pure metal", "value": 32.428, "unit": "mJ/m²"}, {"property": "slope of the stacking-fault energy", "value": -4.846, "unit": "mJ/m² per at.%"}], "report": "Au is fcc here, with a = 4.124 Å and a bulk modulus of 153 GPa.\nIn the grain, Sn (in place of one Au, 12 neighbours at 2.95 Å and the next at 4.14) changes the volume by +5.09 Å³, or +29% of one Au atom's. The learned potential PET-OMat relaxed that cell, and r²SCAN's forces on it were too small to ask for a further step.\nAt 0 K, the intrinsic stacking fault of pure Au costs 32.4 mJ/m². With Sn as a quarter of the first, second or third layer from the fault, it costs -11.6, 12.6 or 30.8. In so thin a stack the solute's images can shift all three alike, so the third is taken as the zero. A random solution has the first two's differences from it on both sides of the fault, so each at.% changes the fault's energy by -4.85 mJ/m².", "cells": [{"cell": "clean grain", "dft_version": "0.2.0", "k_mesh": [6, 6, 6], "energy_eV": -1421658.4147126144, "stress_GPa": [[-0.0061, 0.0, 0.0], [0.0, -0.0061, 0.0], [0.0, 0.0, -0.0061]], "total_site_moment_bohr_magnetons": 0.0, "start_made_by": "the ideal lattice", "start_angstrom": {"symbols": ["Au", "Au", "Au", "Au", "Au", "Au", "Au", "Au", "Au", "Au", "Au", "Au", "Au", "Au", "Au", "Au", "Au", "Au", "Au", "Au", "Au", "Au", "Au", "Au", "Au", "Au", "Au", "Au", "Au", "Au", "Au", "Au", "Au", "Au", "Au", "Au", "Au", "Au", "Au", "Au", "Au", "Au", "Au", "Au", "Au", "Au", "Au", "Au", "Au", "Au", "Au", "Au", "Au", "Au", "Au", "Au", "Au", "Au", "Au", "Au", "Au", "Au", "Au", "Au", "Au", "Au", "Au", "Au", "Au", "Au", "Au", "Au", "Au", "Au", "Au", "Au", "Au", "Au", "Au", "Au", "Au", "Au", "Au", "Au", "Au", "Au", "Au", "Au", "Au", "Au", "Au", "Au", "Au", "Au", "Au", "Au", "Au", "Au", "Au", "Au", "Au", "Au", "Au", "Au", "Au", "Au", "Au", "Au"], "cell": [[12.3729, 0.0, 0.0], [0.0, 12.3729, 0.0], [0.0, 0.0, 12.3729]], "positions": [[0.0, 0.0, 0.0], [0.0, 2.06215, 2.06215], [2.06215, 0.0, 2.06215], [2.06215, 2.06215, 0.0], [0.0, 0.0, 4.1243], [0.0, 2.06215, 6.18645], [2.06215, 0.0, 6.18645], [2.06215, 2.06215, 4.1243], [0.0, 0.0, 8.2486], [0.0, 2.06215, 10.31075], [2.06215, 0.0, 10.31075], [2.06215, 2.06215, 8.2486], [0.0, 4.1243, 0.0], [0.0, 6.18645, 2.06215], [2.06215, 4.1243, 2.06215], [2.06215, 6.18645, 0.0], [0.0, 4.1243, 4.1243], [0.0, 6.18645, 6.18645], [2.06215, 4.1243, 6.18645], [2.06215, 6.18645, 4.1243], [0.0, 4.1243, 8.2486], [0.0, 6.18645, 10.31075], [2.06215, 4.1243, 10.31075], [2.06215, 6.18645, 8.2486], [0.0, 8.2486, 0.0], [0.0, 10.31075, 2.06215], [2.06215, 8.2486, 2.06215], [2.06215, 10.31075, 0.0], [0.0, 8.2486, 4.1243], [0.0, 10.31075, 6.18645], [2.06215, 8.2486, 6.18645], [2.06215, 10.31075, 4.1243], [0.0, 8.2486, 8.2486], [0.0, 10.31075, 10.31075], [2.06215, 8.2486, 10.31075], [2.06215, 10.31075, 8.2486], [4.1243, 0.0, 0.0], [4.1243, 2.06215, 2.06215], [6.18645, 0.0, 2.06215], [6.18645, 2.06215, 0.0], [4.1243, 0.0, 4.1243], [4.1243, 2.06215, 6.18645], [6.18645, 0.0, 6.18645], [6.18645, 2.06215, 4.1243], [4.1243, 0.0, 8.2486], [4.1243, 2.06215, 10.31075], [6.18645, 0.0, 10.31075], [6.18645, 2.06215, 8.2486], [4.1243, 4.1243, 0.0], [4.1243, 6.18645, 2.06215], [6.18645, 4.1243, 2.06215], [6.18645, 6.18645, 0.0], [4.1243, 4.1243, 4.1243], [4.1243, 6.18645, 6.18645], [6.18645, 4.1243, 6.18645], [6.18645, 6.18645, 4.1243], [4.1243, 4.1243, 8.2486], [4.1243, 6.18645, 10.31075], [6.18645, 4.1243, 10.31075], [6.18645, 6.18645, 8.2486], [4.1243, 8.2486, 0.0], [4.1243, 10.31075, 2.06215], [6.18645, 8.2486, 2.06215], [6.18645, 10.31075, 0.0], [4.1243, 8.2486, 4.1243], [4.1243, 10.31075, 6.18645], [6.18645, 8.2486, 6.18645], [6.18645, 10.31075, 4.1243], [4.1243, 8.2486, 8.2486], [4.1243, 10.31075, 10.31075], [6.18645, 8.2486, 10.31075], [6.18645, 10.31075, 8.2486], [8.2486, 0.0, 0.0], [8.2486, 2.06215, 2.06215], [10.31075, 0.0, 2.06215], [10.31075, 2.06215, 0.0], [8.2486, 0.0, 4.1243], [8.2486, 2.06215, 6.18645], [10.31075, 0.0, 6.18645], [10.31075, 2.06215, 4.1243], [8.2486, 0.0, 8.2486], [8.2486, 2.06215, 10.31075], [10.31075, 0.0, 10.31075], [10.31075, 2.06215, 8.2486], [8.2486, 4.1243, 0.0], [8.2486, 6.18645, 2.06215], [10.31075, 4.1243, 2.06215], [10.31075, 6.18645, 0.0], [8.2486, 4.1243, 4.1243], [8.2486, 6.18645, 6.18645], [10.31075, 4.1243, 6.18645], [10.31075, 6.18645, 4.1243], [8.2486, 4.1243, 8.2486], [8.2486, 6.18645, 10.31075], [10.31075, 4.1243, 10.31075], [10.31075, 6.18645, 8.2486], [8.2486, 8.2486, 0.0], [8.2486, 10.31075, 2.06215], [10.31075, 8.2486, 2.06215], [10.31075, 10.31075, 0.0], [8.2486, 8.2486, 4.1243], [8.2486, 10.31075, 6.18645], [10.31075, 8.2486, 6.18645], [10.31075, 10.31075, 4.1243], [8.2486, 8.2486, 8.2486], [8.2486, 10.31075, 10.31075], [10.31075, 8.2486, 10.31075], [10.31075, 10.31075, 8.2486]]}, "relaxed_by_dft_angstrom": {"symbols": ["Au", "Au", "Au", "Au", "Au", "Au", "Au", "Au", "Au", "Au", "Au", "Au", "Au", "Au", "Au", "Au", "Au", "Au", "Au", "Au", "Au", "Au", "Au", "Au", "Au", "Au", "Au", "Au", "Au", "Au", "Au", "Au", "Au", "Au", "Au", "Au", "Au", "Au", "Au", "Au", "Au", "Au", "Au", "Au", "Au", "Au", "Au", "Au", "Au", "Au", "Au", "Au", "Au", "Au", "Au", "Au", "Au", "Au", "Au", "Au", "Au", "Au", "Au", "Au", "Au", "Au", "Au", "Au", "Au", "Au", "Au", "Au", "Au", "Au", "Au", "Au", "Au", "Au", "Au", "Au", "Au", "Au", "Au", "Au", "Au", "Au", "Au", "Au", "Au", "Au", "Au", "Au", "Au", "Au", "Au", "Au", "Au", "Au", "Au", "Au", "Au", "Au", "Au", "Au", "Au", "Au", "Au", "Au"], "cell": [[12.3729, 0.0, 0.0], [0.0, 12.3729, 0.0], [0.0, 0.0, 12.3729]], "positions": [[0.0, 0.0, 0.0], [0.0, 2.06215, 2.06215], [2.06215, 0.0, 2.06215], [2.06215, 2.06215, 0.0], [0.0, 0.0, 4.1243], [0.0, 2.06215, 6.18645], [2.06215, 0.0, 6.18645], [2.06215, 2.06215, 4.1243], [0.0, 0.0, 8.2486], [0.0, 2.06215, 10.31075], [2.06215, 0.0, 10.31075], [2.06215, 2.06215, 8.2486], [0.0, 4.1243, 0.0], [0.0, 6.18645, 2.06215], [2.06215, 4.1243, 2.06215], [2.06215, 6.18645, 0.0], [0.0, 4.1243, 4.1243], [0.0, 6.18645, 6.18645], [2.06215, 4.1243, 6.18645], [2.06215, 6.18645, 4.1243], [0.0, 4.1243, 8.2486], [0.0, 6.18645, 10.31075], [2.06215, 4.1243, 10.31075], [2.06215, 6.18645, 8.2486], [0.0, 8.2486, 0.0], [0.0, 10.31075, 2.06215], [2.06215, 8.2486, 2.06215], [2.06215, 10.31075, 0.0], [0.0, 8.2486, 4.1243], [0.0, 10.31075, 6.18645], [2.06215, 8.2486, 6.18645], [2.06215, 10.31075, 4.1243], [0.0, 8.2486, 8.2486], [0.0, 10.31075, 10.31075], [2.06215, 8.2486, 10.31075], [2.06215, 10.31075, 8.2486], [4.1243, 0.0, 0.0], [4.1243, 2.06215, 2.06215], [6.18645, 0.0, 2.06215], [6.18645, 2.06215, 0.0], [4.1243, 0.0, 4.1243], [4.1243, 2.06215, 6.18645], [6.18645, 0.0, 6.18645], [6.18645, 2.06215, 4.1243], [4.1243, 0.0, 8.2486], [4.1243, 2.06215, 10.31075], [6.18645, 0.0, 10.31075], [6.18645, 2.06215, 8.2486], [4.1243, 4.1243, 0.0], [4.1243, 6.18645, 2.06215], [6.18645, 4.1243, 2.06215], [6.18645, 6.18645, 0.0], [4.1243, 4.1243, 4.1243], [4.1243, 6.18645, 6.18645], [6.18645, 4.1243, 6.18645], [6.18645, 6.18645, 4.1243], [4.1243, 4.1243, 8.2486], [4.1243, 6.18645, 10.31075], [6.18645, 4.1243, 10.31075], [6.18645, 6.18645, 8.2486], [4.1243, 8.2486, 0.0], [4.1243, 10.31075, 2.06215], [6.18645, 8.2486, 2.06215], [6.18645, 10.31075, 0.0], [4.1243, 8.2486, 4.1243], [4.1243, 10.31075, 6.18645], [6.18645, 8.2486, 6.18645], [6.18645, 10.31075, 4.1243], [4.1243, 8.2486, 8.2486], [4.1243, 10.31075, 10.31075], [6.18645, 8.2486, 10.31075], [6.18645, 10.31075, 8.2486], [8.2486, 0.0, 0.0], [8.2486, 2.06215, 2.06215], [10.31075, 0.0, 2.06215], [10.31075, 2.06215, 0.0], [8.2486, 0.0, 4.1243], [8.2486, 2.06215, 6.18645], [10.31075, 0.0, 6.18645], [10.31075, 2.06215, 4.1243], [8.2486, 0.0, 8.2486], [8.2486, 2.06215, 10.31075], [10.31075, 0.0, 10.31075], [10.31075, 2.06215, 8.2486], [8.2486, 4.1243, 0.0], [8.2486, 6.18645, 2.06215], [10.31075, 4.1243, 2.06215], [10.31075, 6.18645, 0.0], [8.2486, 4.1243, 4.1243], [8.2486, 6.18645, 6.18645], [10.31075, 4.1243, 6.18645], [10.31075, 6.18645, 4.1243], [8.2486, 4.1243, 8.2486], [8.2486, 6.18645, 10.31075], [10.31075, 4.1243, 10.31075], [10.31075, 6.18645, 8.2486], [8.2486, 8.2486, 0.0], [8.2486, 10.31075, 2.06215], [10.31075, 8.2486, 2.06215], [10.31075, 10.31075, 0.0], [8.2486, 8.2486, 4.1243], [8.2486, 10.31075, 6.18645], [10.31075, 8.2486, 6.18645], [10.31075, 10.31075, 4.1243], [8.2486, 8.2486, 8.2486], [8.2486, 10.31075, 10.31075], [10.31075, 8.2486, 10.31075], [10.31075, 10.31075, 8.2486]]}}, {"cell": "grain with one Sn", "site": "in place of one Au, 12 neighbours at 2.95 Å and the next at 4.14", "energy_from_the_grain_eV": 0.0, "k_mesh": [6, 6, 6], "energy_eV": -1414533.4167588144, "stress_GPa": [[-0.4165, 0.0, -0.0], [0.0, -0.4165, -0.0], [-0.0, -0.0, -0.4165]], "total_site_moment_bohr_magnetons": 0.0, "start_made_by": "relaxation in the learned potential PET-OMat", "start_angstrom": {"symbols": ["Sn", "Au", "Au", "Au", "Au", "Au", "Au", "Au", "Au", "Au", "Au", "Au", "Au", "Au", "Au", "Au", "Au", "Au", "Au", "Au", "Au", "Au", "Au", "Au", "Au", "Au", "Au", "Au", "Au", "Au", "Au", "Au", "Au", "Au", "Au", "Au", "Au", "Au", "Au", "Au", "Au", "Au", "Au", "Au", "Au", "Au", "Au", "Au", "Au", "Au", "Au", "Au", "Au", "Au", "Au", "Au", "Au", "Au", "Au", "Au", "Au", "Au", "Au", "Au", "Au", "Au", "Au", "Au", "Au", "Au", "Au", "Au", "Au", "Au", "Au", "Au", "Au", "Au", "Au", "Au", "Au", "Au", "Au", "Au", "Au", "Au", "Au", "Au", "Au", "Au", "Au", "Au", "Au", "Au", "Au", "Au", "Au", "Au", "Au", "Au", "Au", "Au", "Au", "Au", "Au", "Au", "Au", "Au"], "cell": [[12.3729, 0.0, 0.0], [0.0, 12.3729, 0.0], [0.0, 0.0, 12.3729]], "positions": [[0.001141, 0.002503, 0.005775], [0.001141, 2.08762, 2.090892], [2.086258, 0.002503, 2.090892], [2.086258, 2.08762, 0.005775], [0.001141, 0.002503, 4.143867], [0.001141, 2.068877, 6.192225], [2.067516, 0.002503, 6.192225], [2.067208, 2.06857, 4.136233], [0.001141, 0.002503, 8.240583], [0.001141, 2.08762, 10.293559], [2.086258, 0.002503, 10.293559], [2.067208, 2.06857, 8.248217], [0.001141, 4.140595, 0.005775], [0.001141, 6.188953, 2.072149], [2.067208, 4.132961, 2.071842], [2.067516, 6.188953, 0.005775], [0.001141, 4.138598, 4.14187], [0.001141, 6.188953, 6.192225], [2.067566, 4.128903, 6.192225], [2.067566, 6.188953, 4.132175], [0.001141, 4.138598, 8.24258], [0.001141, 6.188953, 10.312301], [2.067208, 4.132961, 10.312608], [2.067566, 6.188953, 8.252275], [0.001141, 8.237311, 0.005775], [0.001141, 10.290287, 2.090892], [2.067208, 8.244945, 2.071842], [2.086258, 10.290287, 0.005775], [0.001141, 8.239308, 4.14187], [0.001141, 10.309029, 6.192225], [2.067566, 8.249003, 6.192225], [2.067208, 10.309336, 4.136233], [0.001141, 8.239308, 8.24258], [0.001141, 10.290287, 10.293559], [2.067208, 8.244945, 10.312608], [2.067208, 10.309336, 8.248217], [4.139234, 0.002503, 0.005775], [4.1316, 2.06857, 2.071842], [6.187591, 0.002503, 2.072149], [6.187591, 2.068877, 0.005775], [4.137236, 0.002503, 4.14187], [4.127541, 2.068927, 6.192225], [6.187591, 0.002503, 6.192225], [6.187591, 2.068927, 4.132175], [4.137236, 0.002503, 8.24258], [4.1316, 2.06857, 10.312608], [6.187591, 0.002503, 10.312301], [6.187591, 2.068927, 8.252275], [4.137236, 4.138598, 0.005775], [4.127541, 6.188953, 2.072199], [6.187591, 4.128903, 2.072199], [6.187591, 6.188953, 0.005775], [4.126776, 4.128137, 4.13141], [4.127921, 6.188953, 6.192225], [6.187591, 4.129283, 6.192225], [6.187591, 6.188953, 4.132555], [4.126776, 4.128137, 8.253041], [4.127541, 6.188953, 10.312251], [6.187591, 4.128903, 10.312251], [6.187591, 6.188953, 8.251895], [4.137236, 8.239308, 0.005775], [4.1316, 10.309336, 2.071842], [6.187591, 8.249003, 2.072199], [6.187591, 10.309029, 0.005775], [4.126776, 8.249769, 4.13141], [4.127541, 10.308979, 6.192225], [6.187591, 8.248623, 6.192225], [6.187591, 10.308979, 4.132175], [4.126776, 8.249769, 8.253041], [4.1316, 10.309336, 10.312608], [6.187591, 8.249003, 10.312251], [6.187591, 10.308979, 8.252275], [8.235949, 0.002503, 0.005775], [8.243583, 2.06857, 2.071842], [10.288925, 0.002503, 2.090892], [10.288925, 2.08762, 0.005775], [8.237946, 0.002503, 4.14187], [8.247642, 2.068927, 6.192225], [10.307667, 0.002503, 6.192225], [10.307975, 2.06857, 4.136233], [8.237946, 0.002503, 8.24258], [8.243583, 2.06857, 10.312608], [10.288925, 0.002503, 10.293559], [10.307975, 2.06857, 8.248217], [8.237946, 4.138598, 0.005775], [8.247642, 6.188953, 2.072199], [10.307975, 4.132961, 2.071842], [10.307667, 6.188953, 0.005775], [8.248407, 4.128137, 4.13141], [8.247262, 6.188953, 6.192225], [10.307617, 4.128903, 6.192225], [10.307617, 6.188953, 4.132175], [8.248407, 4.128137, 8.253041], [8.247642, 6.188953, 10.312251], [10.307975, 4.132961, 10.312608], [10.307617, 6.188953, 8.252275], [8.237946, 8.239308, 0.005775], [8.243583, 10.309336, 2.071842], [10.307975, 8.244945, 2.071842], [10.288925, 10.290287, 0.005775], [8.248407, 8.249769, 4.13141], [8.247642, 10.308979, 6.192225], [10.307617, 8.249003, 6.192225], [10.307975, 10.309336, 4.136233], [8.248407, 8.249769, 8.253041], [8.243583, 10.309336, 10.312608], [10.307975, 8.244945, 10.312608], [10.307975, 10.309336, 8.248217]]}, "relaxed_by_dft_angstrom": {"symbols": ["Sn", "Au", "Au", "Au", "Au", "Au", "Au", "Au", "Au", "Au", "Au", "Au", "Au", "Au", "Au", "Au", "Au", "Au", "Au", "Au", "Au", "Au", "Au", "Au", "Au", "Au", "Au", "Au", "Au", "Au", "Au", "Au", "Au", "Au", "Au", "Au", "Au", "Au", "Au", "Au", "Au", "Au", "Au", "Au", "Au", "Au", "Au", "Au", "Au", "Au", "Au", "Au", "Au", "Au", "Au", "Au", "Au", "Au", "Au", "Au", "Au", "Au", "Au", "Au", "Au", "Au", "Au", "Au", "Au", "Au", "Au", "Au", "Au", "Au", "Au", "Au", "Au", "Au", "Au", "Au", "Au", "Au", "Au", "Au", "Au", "Au", "Au", "Au", "Au", "Au", "Au", "Au", "Au", "Au", "Au", "Au", "Au", "Au", "Au", "Au", "Au", "Au", "Au", "Au", "Au", "Au", "Au", "Au"], "cell": [[12.3729, 0.0, 0.0], [0.0, 12.3729, 0.0], [0.0, 0.0, 12.3729]], "positions": [[0.001141, 0.002503, 0.005775], [0.001141, 2.08762, 2.090892], [2.086258, 0.002503, 2.090892], [2.086258, 2.08762, 0.005775], [0.001141, 0.002503, 4.143867], [0.001141, 2.068877, 6.192225], [2.067515, 0.002503, 6.192225], [2.067208, 2.06857, 4.136233], [0.001141, 0.002503, 8.240583], [0.001141, 2.08762, 10.293559], [2.086258, 0.002503, 10.293559], [2.067208, 2.06857, 8.248217], [0.001141, 4.140595, 0.005775], [0.001141, 6.188953, 2.072149], [2.067208, 4.132961, 2.071842], [2.067515, 6.188953, 0.005775], [0.001141, 4.138598, 4.14187], [0.001141, 6.188953, 6.192225], [2.067565, 4.128903, 6.192225], [2.067565, 6.188953, 4.132175], [0.001141, 4.138598, 8.24258], [0.001141, 6.188953, 10.312301], [2.067208, 4.132961, 10.312608], [2.067565, 6.188953, 8.252275], [0.001141, 8.237311, 0.005775], [0.001141, 10.290287, 2.090892], [2.067208, 8.244945, 2.071842], [2.086258, 10.290287, 0.005775], [0.001141, 8.239308, 4.14187], [0.001141, 10.309029, 6.192225], [2.067565, 8.249003, 6.192225], [2.067208, 10.309336, 4.136233], [0.001141, 8.239308, 8.24258], [0.001141, 10.290287, 10.293559], [2.067208, 8.244945, 10.312608], [2.067208, 10.309336, 8.248217], [4.139233, 0.002503, 0.005775], [4.131599, 2.06857, 2.071842], [6.187591, 0.002503, 2.072149], [6.187591, 2.068877, 0.005775], [4.137236, 0.002503, 4.14187], [4.127541, 2.068927, 6.192225], [6.187591, 0.002503, 6.192225], [6.187591, 2.068927, 4.132175], [4.137236, 0.002503, 8.24258], [4.131599, 2.06857, 10.312608], [6.187591, 0.002503, 10.312301], [6.187591, 2.068927, 8.252275], [4.137236, 4.138598, 0.005775], [4.127541, 6.188953, 2.072199], [6.187591, 4.128903, 2.072199], [6.187591, 6.188953, 0.005775], [4.126776, 4.128137, 4.131409], [4.127921, 6.188953, 6.192225], [6.187591, 4.129283, 6.192225], [6.187591, 6.188953, 4.132555], [4.126776, 4.128137, 8.253041], [4.127541, 6.188953, 10.312251], [6.187591, 4.128903, 10.312251], [6.187591, 6.188953, 8.251895], [4.137236, 8.239308, 0.005775], [4.131599, 10.309336, 2.071842], [6.187591, 8.249003, 2.072199], [6.187591, 10.309029, 0.005775], [4.126776, 8.249769, 4.131409], [4.127541, 10.308979, 6.192225], [6.187591, 8.248623, 6.192225], [6.187591, 10.308979, 4.132175], [4.126776, 8.249769, 8.253041], [4.131599, 10.309336, 10.312608], [6.187591, 8.249003, 10.312251], [6.187591, 10.308979, 8.252275], [8.235949, 0.002503, 0.005775], [8.243583, 2.06857, 2.071842], [10.288925, 0.002503, 2.090892], [10.288925, 2.08762, 0.005775], [8.237946, 0.002503, 4.14187], [8.247641, 2.068927, 6.192225], [10.307667, 0.002503, 6.192225], [10.307974, 2.06857, 4.136233], [8.237946, 0.002503, 8.24258], [8.243583, 2.06857, 10.312608], [10.288925, 0.002503, 10.293559], [10.307974, 2.06857, 8.248217], [8.237946, 4.138598, 0.005775], [8.247641, 6.188953, 2.072199], [10.307974, 4.132961, 2.071842], [10.307667, 6.188953, 0.005775], [8.248407, 4.128137, 4.131409], [8.247261, 6.188953, 6.192225], [10.307617, 4.128903, 6.192225], [10.307617, 6.188953, 4.132175], [8.248407, 4.128137, 8.253041], [8.247641, 6.188953, 10.312251], [10.307974, 4.132961, 10.312608], [10.307617, 6.188953, 8.252275], [8.237946, 8.239308, 0.005775], [8.243583, 10.309336, 2.071842], [10.307974, 8.244945, 2.071842], [10.288925, 10.290287, 0.005775], [8.248407, 8.249769, 4.131409], [8.247641, 10.308979, 6.192225], [10.307617, 8.249003, 6.192225], [10.307974, 10.309336, 4.136233], [8.248407, 8.249769, 8.253041], [8.243583, 10.309336, 10.312608], [10.307974, 8.244945, 10.312608], [10.307974, 10.309336, 8.248217]]}}, {"cell": "close-packed stack, pure, with no fault", "dft_version": "0.2.0", "k_mesh": [15, 15, 5], "energy_eV": -315924.10330173257, "stress_GPa": [[-0.015, 0.0, -0.0], [0.0, -0.015, -0.0], [-0.0, -0.0, -0.097]], "total_site_moment_bohr_magnetons": 0.0, "start_made_by": "the ideal lattice", "start_angstrom": {"symbols": ["Au", "Au", "Au", "Au", "Au", "Au", "Au", "Au", "Au", "Au", "Au", "Au", "Au", "Au", "Au", "Au", "Au", "Au", "Au", "Au", "Au", "Au", "Au", "Au"], "cell": [[5.832217, -0.0, -0.0], [2.916108, 5.050848, -0.0], [0.0, -0.0, 14.285955]], "positions": [[0.0, 0.0, 0.0], [1.458054, 2.525424, -0.0], [2.916108, -0.0, -0.0], [4.374163, 2.525424, -0.0], [1.458054, 0.841808, 2.380993], [2.916108, 3.367232, 2.380993], [4.374163, 0.841808, 2.380993], [5.832217, 3.367232, 2.380993], [2.916108, 1.683616, 4.761985], [4.374163, 4.20904, 4.761985], [5.832217, 1.683616, 4.761985], [7.290271, 4.20904, 4.761985], [4.374163, 2.525424, 7.142978], [2.916108, -0.0, 7.142978], [1.458054, 2.525424, 7.142978], [-0.0, -0.0, 7.142978], [5.832217, 3.367232, 9.52397], [4.374163, 0.841808, 9.52397], [2.916108, 3.367232, 9.52397], [1.458054, 0.841808, 9.52397], [7.290271, 4.20904, 11.904963], [5.832217, 1.683616, 11.904963], [4.374163, 4.20904, 11.904963], [2.916108, 1.683616, 11.904963]]}, "relaxed_by_dft_angstrom": {"symbols": ["Au", "Au", "Au", "Au", "Au", "Au", "Au", "Au", "Au", "Au", "Au", "Au", "Au", "Au", "Au", "Au", "Au", "Au", "Au", "Au", "Au", "Au", "Au", "Au"], "cell": [[5.832217, 0.0, 0.0], [2.916108, 5.050848, 0.0], [0.0, 0.0, 14.285955]], "positions": [[0.0, 0.0, 0.0], [1.458054, 2.525424, 0.0], [2.916109, 0.0, 0.0], [4.374163, 2.525424, 0.0], [1.458054, 0.841808, 2.380993], [2.916108, 3.367232, 2.380993], [4.374163, 0.841808, 2.380993], [5.832217, 3.367232, 2.380993], [2.916108, 1.683616, 4.761985], [4.374162, 4.20904, 4.761985], [5.832217, 1.683616, 4.761985], [7.290271, 4.20904, 4.761985], [4.374163, 2.525424, 7.142978], [2.916109, 0.0, 7.142978], [1.458054, 2.525424, 7.142978], [0.0, 0.0, 7.142978], [5.832217, 3.367232, 9.52397], [4.374163, 0.841808, 9.52397], [2.916108, 3.367232, 9.52397], [1.458054, 0.841808, 9.52397], [7.290271, 4.20904, 11.904963], [5.832217, 1.683616, 11.904963], [4.374162, 4.20904, 11.904963], [2.916108, 1.683616, 11.904963]]}}, {"cell": "close-packed stack, pure, with a fault", "dft_version": "0.2.0", "k_mesh": [15, 15, 5], "energy_eV": -315924.04367956345, "stress_GPa": [[0.1428, 0.0055, 0.0061], [0.0055, 0.1492, -0.0035], [0.0061, -0.0035, -0.6227]], "total_site_moment_bohr_magnetons": 0.0, "start_made_by": "the ideal lattice", "start_angstrom": {"symbols": ["Au", "Au", "Au", "Au", "Au", "Au", "Au", "Au", "Au", "Au", "Au", "Au", "Au", "Au", "Au", "Au", "Au", "Au", "Au", "Au", "Au", "Au", "Au", "Au"], "cell": [[5.832217, -0.0, -0.0], [2.916108, 5.050848, -0.0], [-1.458054, 0.841808, 14.285955]], "positions": [[0.0, 0.0, 0.0], [1.458054, 2.525424, -0.0], [2.916108, -0.0, -0.0], [4.374163, 2.525424, -0.0], [1.458054, 0.841808, 2.380993], [2.916108, 3.367232, 2.380993], [4.374163, 0.841808, 2.380993], [5.832217, 3.367232, 2.380993], [2.916108, 1.683616, 4.761985], [4.374163, 4.20904, 4.761985], [5.832217, 1.683616, 4.761985], [7.290271, 4.20904, 4.761985], [4.374163, 2.525424, 7.142978], [5.832217, 5.050848, 7.142978], [1.458054, 2.525424, 7.142978], [2.916108, 5.050848, 7.142978], [5.832217, 3.367232, 9.52397], [4.374163, 0.841808, 9.52397], [2.916108, 3.367232, 9.52397], [1.458054, 0.841808, 9.52397], [1.458054, 4.20904, 11.904963], [0.0, 1.683616, 11.904963], [4.374163, 4.20904, 11.904963], [2.916108, 1.683616, 11.904963]]}, "relaxed_by_dft_angstrom": {"symbols": ["Au", "Au", "Au", "Au", "Au", "Au", "Au", "Au", "Au", "Au", "Au", "Au", "Au", "Au", "Au", "Au", "Au", "Au", "Au", "Au", "Au", "Au", "Au", "Au"], "cell": [[5.832217, 0.0, 0.0], [2.916108, 5.050848, 0.0], [-1.458054, 0.841808, 14.285955]], "positions": [[-7.6e-05, 4.4e-05, 0.008715], [1.457978, 2.525468, 0.008715], [2.916033, 4.4e-05, 0.008715], [4.374087, 2.525468, 0.008715], [1.45807, 0.841799, 2.394103], [2.916124, 3.367223, 2.394103], [4.374178, 0.841799, 2.394103], [5.832232, 3.367223, 2.394103], [2.916099, 1.683621, 4.766628], [4.374153, 4.209045, 4.766628], [5.832208, 1.683621, 4.766628], [7.290262, 4.209045, 4.766628], [4.374172, 2.525419, 7.138335], [5.832226, 5.050843, 7.138335], [1.458063, 2.525419, 7.138335], [2.916117, 5.050843, 7.138335], [5.832201, 3.367241, 9.51086], [4.374147, 0.841817, 9.51086], [2.916093, 3.367241, 9.51086], [1.458039, 0.841817, 9.51086], [1.45813, 4.208996, 11.896248], [7.6e-05, 1.683572, 11.896248], [4.374238, 4.208996, 11.896248], [2.916184, 1.683572, 11.896248]]}}, {"cell": "close-packed stack, one Sn, with no fault", "k_mesh": [15, 15, 5], "energy_eV": -308799.1331585309, "stress_GPa": [[0.0733, 0.0, -0.0], [0.0, 0.0733, 0.0], [-0.0, 0.0, -0.1816]], "total_site_moment_bohr_magnetons": 0.0, "start_made_by": "the ideal lattice", "start_angstrom": {"symbols": ["Sn", "Au", "Au", "Au", "Au", "Au", "Au", "Au", "Au", "Au", "Au", "Au", "Au", "Au", "Au", "Au", "Au", "Au", "Au", "Au", "Au", "Au", "Au", "Au"], "cell": [[5.856258, 0.0, -0.0], [2.928129, 5.071669, -0.0], [0.0, 0.0, 14.344845]], "positions": [[0.0, 0.0, 0.0], [1.464065, 2.535834, -0.0], [2.928129, 0.0, -0.0], [4.392194, 2.535834, -0.0], [1.464065, 0.845278, 2.390807], [2.928129, 3.381112, 2.390807], [4.392194, 0.845278, 2.390807], [5.856258, 3.381112, 2.390807], [2.928129, 1.690556, 4.781615], [4.392194, 4.22639, 4.781615], [5.856258, 1.690556, 4.781615], [7.320323, 4.22639, 4.781615], [4.392194, 2.535834, 7.172422], [2.928129, 0.0, 7.172422], [1.464065, 2.535834, 7.172422], [0.0, 0.0, 7.172422], [5.856258, 3.381112, 9.56323], [4.392194, 0.845278, 9.56323], [2.928129, 3.381112, 9.56323], [1.464065, 0.845278, 9.56323], [7.320323, 4.22639, 11.954037], [5.856258, 1.690556, 11.954037], [4.392194, 4.22639, 11.954037], [2.928129, 1.690556, 11.954037]]}, "relaxed_by_dft_angstrom": {"symbols": ["Sn", "Au", "Au", "Au", "Au", "Au", "Au", "Au", "Au", "Au", "Au", "Au", "Au", "Au", "Au", "Au", "Au", "Au", "Au", "Au", "Au", "Au", "Au", "Au"], "cell": [[5.856258, 0.0, 0.0], [2.928129, 5.071669, 0.0], [0.0, 0.0, 14.344845]], "positions": [[0.0, -0.0, -0.0], [1.464065, 2.535834, -0.0], [2.928129, -0.0, -0.0], [4.392194, 2.535834, -0.0], [1.471591, 0.849623, 2.433517], [2.928129, 3.372422, 2.433517], [4.384668, 0.849623, 2.433517], [5.856258, 3.381112, 2.414219], [2.928129, 1.690556, 4.816652], [4.393402, 4.225693, 4.800839], [5.856258, 1.691951, 4.800839], [7.319115, 4.225693, 4.800839], [4.392194, 2.535834, 7.172422], [2.928129, -0.0, 7.172422], [1.464065, 2.535834, 7.172422], [0.0, -0.0, 7.172422], [5.856258, 3.381112, 9.528192], [4.390986, 0.845975, 9.544006], [2.928129, 3.379718, 9.544006], [1.465273, 0.845975, 9.544006], [7.312797, 4.222045, 11.911328], [5.856258, 1.699246, 11.911328], [4.39972, 4.222045, 11.911328], [2.928129, 1.690556, 11.930625]]}}, {"cell": "close-packed stack, one Sn in layer 1 from a fault", "k_mesh": [15, 15, 5], "energy_eV": -308799.1546807566, "stress_GPa": [[0.223, -0.0021, 0.0253], [-0.0021, 0.2206, -0.0146], [0.0253, -0.0146, -0.293]], "total_site_moment_bohr_magnetons": 0.0, "start_made_by": "the ideal lattice", "start_angstrom": {"symbols": ["Sn", "Au", "Au", "Au", "Au", "Au", "Au", "Au", "Au", "Au", "Au", "Au", "Au", "Au", "Au", "Au", "Au", "Au", "Au", "Au", "Au", "Au", "Au", "Au"], "cell": [[5.856258, 0.0, -0.0], [2.928129, 5.071669, -0.0], [-1.464065, 0.845278, 14.344845]], "positions": [[0.0, 0.0, 0.0], [1.464065, 2.535834, -0.0], [2.928129, 0.0, -0.0], [4.392194, 2.535834, -0.0], [1.464065, 0.845278, 2.390807], [2.928129, 3.381112, 2.390807], [4.392194, 0.845278, 2.390807], [5.856258, 3.381112, 2.390807], [2.928129, 1.690556, 4.781615], [4.392194, 4.22639, 4.781615], [5.856258, 1.690556, 4.781615], [7.320323, 4.22639, 4.781615], [4.392194, 2.535834, 7.172422], [5.856258, 5.071669, 7.172422], [1.464065, 2.535834, 7.172422], [2.928129, 5.071669, 7.172422], [5.856258, 3.381112, 9.56323], [4.392194, 0.845278, 9.56323], [2.928129, 3.381112, 9.56323], [1.464065, 0.845278, 9.56323], [1.464065, 4.22639, 11.954037], [0.0, 1.690556, 11.954037], [4.392194, 4.22639, 11.954037], [2.928129, 1.690556, 11.954037]]}, "relaxed_by_dft_angstrom": {"symbols": ["Sn", "Au", "Au", "Au", "Au", "Au", "Au", "Au", "Au", "Au", "Au", "Au", "Au", "Au", "Au", "Au", "Au", "Au", "Au", "Au", "Au", "Au", "Au", "Au"], "cell": [[5.856258, 0.0, 0.0], [2.928129, 5.071669, 0.0], [-1.464065, 0.845278, 14.344845]], "positions": [[0.00032, -0.000185, -0.003196], [1.469413, 2.532747, 0.00448], [2.928384, 0.004721, 0.007917], [4.388233, 2.533253, 0.007917], [1.470058, 0.848326, 2.438522], [2.928486, 3.374398, 2.438522], [4.386323, 0.848667, 2.441823], [5.856368, 3.381049, 2.406785], [2.926523, 1.691483, 4.819287], [4.394497, 4.225061, 4.801692], [5.857163, 1.694103, 4.7995], [7.317704, 4.223833, 4.7995], [4.394331, 2.535928, 7.170572], [5.857245, 5.069771, 7.170572], [1.461042, 2.537579, 7.174998], [2.926443, 5.072642, 7.168603], [5.852256, 3.383423, 9.538334], [4.391339, 0.845771, 9.536299], [2.93148, 3.382326, 9.534064], [1.464689, 0.841769, 9.534064], [1.464893, 4.218151, 11.906302], [0.007549, 1.693958, 11.906302], [4.391944, 4.226535, 11.935155], [2.920934, 1.69471, 11.910432]]}}, {"cell": "close-packed stack, one Sn in layer 2 from a fault", "k_mesh": [15, 15, 5], "energy_eV": -308799.1098913198, "stress_GPa": [[0.2451, -0.0012, 0.0273], [-0.0012, 0.2437, -0.0158], [0.0273, -0.0158, -0.5052]], "total_site_moment_bohr_magnetons": 0.0, "start_made_by": "the ideal lattice", "start_angstrom": {"symbols": ["Au", "Au", "Au", "Au", "Sn", "Au", "Au", "Au", "Au", "Au", "Au", "Au", "Au", "Au", "Au", "Au", "Au", "Au", "Au", "Au", "Au", "Au", "Au", "Au"], "cell": [[5.856258, 0.0, -0.0], [2.928129, 5.071669, -0.0], [-1.464065, 0.845278, 14.344845]], "positions": [[0.0, 0.0, 0.0], [1.464065, 2.535834, -0.0], [2.928129, 0.0, -0.0], [4.392194, 2.535834, -0.0], [1.464065, 0.845278, 2.390807], [2.928129, 3.381112, 2.390807], [4.392194, 0.845278, 2.390807], [5.856258, 3.381112, 2.390807], [2.928129, 1.690556, 4.781615], [4.392194, 4.22639, 4.781615], [5.856258, 1.690556, 4.781615], [7.320323, 4.22639, 4.781615], [4.392194, 2.535834, 7.172422], [5.856258, 5.071669, 7.172422], [1.464065, 2.535834, 7.172422], [2.928129, 5.071669, 7.172422], [5.856258, 3.381112, 9.56323], [4.392194, 0.845278, 9.56323], [2.928129, 3.381112, 9.56323], [1.464065, 0.845278, 9.56323], [1.464065, 4.22639, 11.954037], [0.0, 1.690556, 11.954037], [4.392194, 4.22639, 11.954037], [2.928129, 1.690556, 11.954037]]}, "relaxed_by_dft_angstrom": {"symbols": ["Au", "Au", "Au", "Au", "Sn", "Au", "Au", "Au", "Au", "Au", "Au", "Au", "Au", "Au", "Au", "Au", "Au", "Au", "Au", "Au", "Au", "Au", "Au", "Au"], "cell": [[5.856258, 0.0, 0.0], [2.928129, 5.071669, 0.0], [-1.464065, 0.845278, 14.344845]], "positions": [[-0.008779, -0.004789, -0.029269], [1.463822, 2.545832, -0.029269], [2.937067, -0.00516, -0.034356], [4.392621, 2.535588, -0.023125], [1.46468, 0.844922, 2.389519], [2.929113, 3.380545, 2.401457], [4.39232, 0.845824, 2.400797], [5.855848, 3.380731, 2.400797], [2.935936, 1.693742, 4.822405], [4.393338, 4.218037, 4.822405], [5.849166, 1.694651, 4.82512], [7.319973, 4.226592, 4.810132], [4.391498, 2.536236, 7.20518], [5.856308, 5.07164, 7.190789], [1.465275, 2.535907, 7.185283], [2.928671, 5.070584, 7.185283], [5.858961, 3.38068, 9.554287], [4.39392, 0.843153, 9.554287], [2.924797, 3.383036, 9.554744], [1.461605, 0.846698, 9.555764], [1.464925, 4.225894, 11.928296], [-0.001753, 1.691568, 11.933164], [4.38992, 4.224783, 11.922377], [2.928384, 1.693328, 11.922377]]}}, {"cell": "close-packed stack, one Sn in layer 3 from a fault", "k_mesh": [15, 15, 5], "energy_eV": -308799.0761419944, "stress_GPa": [[0.2472, 0.0012, 0.0272], [0.0012, 0.2486, -0.0157], [0.0272, -0.0157, -0.6655]], "total_site_moment_bohr_magnetons": 0.0, "start_made_by": "the ideal lattice", "start_angstrom": {"symbols": ["Au", "Au", "Au", "Au", "Au", "Au", "Au", "Au", "Sn", "Au", "Au", "Au", "Au", "Au", "Au", "Au", "Au", "Au", "Au", "Au", "Au", "Au", "Au", "Au"], "cell": [[5.856258, 0.0, -0.0], [2.928129, 5.071669, -0.0], [-1.464065, 0.845278, 14.344845]], "positions": [[0.0, 0.0, 0.0], [1.464065, 2.535834, -0.0], [2.928129, 0.0, -0.0], [4.392194, 2.535834, -0.0], [1.464065, 0.845278, 2.390807], [2.928129, 3.381112, 2.390807], [4.392194, 0.845278, 2.390807], [5.856258, 3.381112, 2.390807], [2.928129, 1.690556, 4.781615], [4.392194, 4.22639, 4.781615], [5.856258, 1.690556, 4.781615], [7.320323, 4.22639, 4.781615], [4.392194, 2.535834, 7.172422], [5.856258, 5.071669, 7.172422], [1.464065, 2.535834, 7.172422], [2.928129, 5.071669, 7.172422], [5.856258, 3.381112, 9.56323], [4.392194, 0.845278, 9.56323], [2.928129, 3.381112, 9.56323], [1.464065, 0.845278, 9.56323], [1.464065, 4.22639, 11.954037], [0.0, 1.690556, 11.954037], [4.392194, 4.22639, 11.954037], [2.928129, 1.690556, 11.954037]]}, "relaxed_by_dft_angstrom": {"symbols": ["Au", "Au", "Au", "Au", "Au", "Au", "Au", "Au", "Sn", "Au", "Au", "Au", "Au", "Au", "Au", "Au", "Au", "Au", "Au", "Au", "Au", "Au", "Au", "Au"], "cell": [[5.856258, 0.0, 0.0], [2.928129, 5.071669, 0.0], [-1.464065, 0.845278, 14.344845]], "positions": [[0.001017, -0.000587, -0.029666], [1.465796, 2.534835, -0.014669], [2.928313, 0.000384, -0.006663], [4.391953, 2.535483, -0.006663], [1.455607, 0.841524, 2.363058], [2.927151, 3.390313, 2.363058], [4.400489, 0.840489, 2.362119], [5.857391, 3.380458, 2.37632], [2.928319, 1.690446, 4.783065], [4.392641, 4.226132, 4.784647], [5.856823, 1.690503, 4.785642], [7.320651, 4.225928, 4.785642], [4.400699, 2.539496, 7.206741], [5.85734, 5.062472, 7.206741], [1.45628, 2.540328, 7.210838], [2.928177, 5.071641, 7.19397], [5.853842, 3.382507, 9.588738], [4.391583, 0.84563, 9.571418], [2.929574, 3.381887, 9.568777], [1.464116, 0.843639, 9.568777], [1.465834, 4.225784, 11.943011], [0.00141, 1.689327, 11.943011], [4.388236, 4.228675, 11.95351], [2.924378, 1.692721, 11.947022]]}}], "run_times": ["r²SCAN equation of state in the DFT code (1 atoms): 14 s on 16 vCPUs (Intel Xeon).", "vibrations with the learned potential PET-OMat (108 atoms): 68 s on 16 vCPUs (Intel Xeon).", "search for sites, and vibrations, with the learned potential PET-OMat (108 atoms): 124 s on 16 vCPUs (AMD EPYC).", "r²SCAN relaxation, 4 runs (24 to 108 atoms): 36 to 155 s each on 16 vCPUs (AMD EPYC).", "r²SCAN relaxation, 4 runs (24 atoms): 57 to 496 s each on 60 vCPUs (AMD EPYC).", "search for states of lower symmetry with the learned potential PET-OMat (24 atoms): 21 s on 16 vCPUs (AMD EPYC)."]}